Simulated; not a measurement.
{"formula": "Cs2KMnF6", "space_group": "Fm-3m", "property": "relaxed structure and ground state", "method": {"name": "SCAN", "program": "VASP 6.6.1", "in_general": "The crystal is relaxed with density functional theory in VASP, a plane-wave PAW code, using SCAN, a meta-GGA functional, with spin. DFT starts from a learned potential's guess (PET-MAD or PET-OMat) where that lies near the starting structure, and from the starting structure too where the guess goes far. A few collinear magnetic orders are tried wherever a moment survives, and the relaxation keeps the starting symmetry unless such an order lowers it. All this is at 0 K, for perfectly ordered crystals, without zero-point energy, spin–orbit coupling, a Hubbard U or long-range dispersion forces. VASP gives the energies, forces and stresses, and our own optimiser moves the atoms and the cell, with the stress corrected for the finite cutoff."}, "caution": "Some of these results are doubtful; see the notes after them.", "values": {"volume_Å3_per_atom": 18.18, "density_g_per_cm3": 4.33, "formation_energy_eV_per_atom": -3.065, "band_gap_eV": 1.5, "least_direct_gap_eV": 1.52, "magnetic_order": "ferromagnetic", "net_spin_moment_μB_per_formula_unit": 4.0, "largest_atomic_spin_moment_μB": 3.24}, "structure": {"cell": {"a": 8.993}, "sites": [["Cs", "8c", 0.25, 0.25, 0.25], ["K", "4a", 0, 0, 0], ["Mn", "4b", 0.5, 0.5, 0.5], ["F", "24e", 0.2841, 0, 0]], "relaxed_in": "SCAN", "starting_structure": "a calculated one from the Materials Project", "before_relaxation": {"space_group": "Fm-3m", "cell": {"a": 9.218}, "sites": [["Cs", "8c", 0.25, 0.25, 0.25], ["K", "4a", 0, 0, 0], ["Mn", "4b", 0.5, 0.5, 0.5], ["F", "24e", 0.2842, 0, 0]]}}, "notes_on_the_results": {"notes": ["Relaxed Cs₂KMnF₆: space group Fm-3m, 10 atoms in the primitive cell, 18.18 Å³ per atom, 4.33 g/cm³", "Neighbours: Cs has 12 F at 3.19 Å [CsF₁₂ cuboctahedron]. K has 6 F at 2.56 Å [KF₆ octahedron]. Mn has 6 F at 1.94 Å [MnF₆ octahedron]. F has 1 Mn at 1.94 Å, 1 K at 2.56 Å and 4 Cs at 3.19 Å. The shortest Cs–K distance is 3.89 Å and Cs–Mn 3.89 Å.", "Formation energy: −3.065 eV per atom, from bcc Cs (space group Im-3m), bcc K (space group Im-3m), antiferromagnetic δ-Mn (space group Im-3m, not its usual form) and F₂ molecules.", "Magnetism: undecided, since the lowest states are too close to rank with confidence. One has opposed spins and no net moment, and the results here are for another, which is ferromagnetic, with a net moment of 4.00 μB per formula unit (μ₀M = 0.257 T). The moments within atomic spheres, whose radii are about 0.4 of each atom's shortest bond and so grow with it, are Mn 3.24; F 0.07 and 0.03 μB.", "This is the lowest state found from seven collinear starts. On the structure to which parallel spins first relaxed, rougher runs with fewer k-points give the states these energies in meV per Mn, by the share of Mn–Mn pairs that are opposed: 2/3 at 6.35 Å, −109; parallel, 0; half at 6.35 Å, +8.7. With each relaxed and with the full k-points, the best other state lies within 0.1 meV per Mn of it. In the list, the states at 0 and +8.7 are metals.", "Parallel spins gain 371 meV per Mn on leaving the crystal's symmetry, under which the electrons share a degenerate level's orbitals equally. That comes from filling some of those orbitals rather than others, together with the distortion, and mostly from the filling if the atoms hardly move.", "That distortion strains the crystal by up to 2.9% and shifts atoms by up to 0.09 Å, which is averaged out in the structure above. Before that averaging, Mn has 6 F (4 at 1.87 and 2 at 2.09 Å).", "The list is from before parallel spins gained 371 meV per Mn, so its differences hold much of that gain, and aren't couplings of the spins.", "Band gap (SCAN): 1.50 eV, indirect, from L to X. Both edges belong to the majority spin. The least direct gap within one spin is 1.52 eV, at W."]}, "run_times": {"this_calculation": ["The learned potential PET-OMat, first guess at the structure, which DFT may not use (10 atoms): 10 s on 4 vCPUs (Intel Xeon).", "VASP, SCAN single point, 9 runs (spin-polarised, light settings): from 2.3 min (10 atoms, 3×3×3 k-mesh) to 14 min (20 atoms, 32 k-points) on 4 vCPUs (AMD EPYC), summing to 74 min.", "VASP, SCAN single point, 5 runs (spin-polarised): from 4.9 min (10 atoms, 7×7×7 k-mesh) to 8.6 min (20 atoms, 64 k-points) on 16 vCPUs (AMD EPYC), summing to 31 min.", "The learned potential PET-OMat, finite-difference Hessian to precondition DFT's relaxation, 3 runs: from 9 s to 14 s (both of those: 10 atoms) on 4 vCPUs (AMD EPYC), summing to 37 s.", "VASP, SCAN relaxation, 3 runs (spin-polarised): from 9.6 min (10 atoms, 5×5×5 k-mesh, 3 steps) to 45 min (10 atoms, 75 k-points, 6 steps) on 16 vCPUs, summing to 81 min.", "VASP, SCAN single point with band energies (10 atoms, 5×5×5 k-mesh, bands at 112 k-points, spin-polarised): 15 min on 16 vCPUs (AMD EPYC).", "Together these used 39 vCPU-hours."]}}